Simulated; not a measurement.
{"title": "Ge₂H₆(g) → GeH₃* + GeH₃*, at two bonded surface atoms (bare Si and bare Ge) on otherwise H-covered Si(110)", "sort": "dissociative adsorption", "process": "epitaxy on Si from the vapour, or its doping, pretreatment or contamination", "equation": "Ge₂H₆(g) → GeH₃* + GeH₃*", "surface": "H-covered Si(110): unreconstructed. Each dangling bond bears H, except at the reacting site. The site is two bonded surface atoms (Si and Ge), which are bare. What it costs to uncover a site isn't counted. In the equation, * marks a group on the surface.", "molecules": ["digermane"], "series": [{"series": "dissociative adsorption, as the site's atoms change (reaction: Ge₂H₆(g) → GeH₃* + GeH₃*; crystal: Si; face: (110); cover of the other sites: H; site: two bonded surface atoms)", "what_changes": "the site's atoms", "here": "at two bonded surface atoms (bare Si and bare Ge)"}, {"series": "dissociative adsorption, as the face changes (reaction: Ge₂H₆(g) → GeH₃* + GeH₃*; crystal: Si; cover of the other sites: H; site's atoms: Si and Ge)", "what_changes": "the face", "here": "(110), at two bonded surface atoms (bare Si and bare Ge)"}, {"series": "dissociative adsorption, as the reaction changes (crystal: Si; face: (110); cover of the other sites: H; at two bonded surface atoms (bare Si and bare Ge))", "what_changes": "the reaction", "here": "Ge₂H₆(g) → GeH₃* + GeH₃*"}], "method": {"slab": "The slab has 5 atomic layers, and was built at the bulk's r²SCAN+rVV10 lattice constants. Its lowest layer is held, as is the underside's ending of H. The top's reconstruction and cover were chosen, and weren't tested against others. For this record DFT relaxed all but the 24 held atoms of the slab's 82 (GeSi₅₉H₂₂), in a periodic cell of 11.53 by 10.87 Å at 90° (1.25 nm²) that is 27.5 Å high.", "dft": "Plane-wave PAW DFT in our DFT code, with a cutoff of 510 eV (around which the plane waves fade out), a 2×2 mesh of k-points shifted from Γ by 0.5 and 0.5 of a step, Gaussian smearing of 0.02 eV and a dipole correction. Each gas is one molecule in a box, at the same cutoff. Structures were converged on r²SCAN+rVV10's own forces, to 0.03 eV/Å unless a doubt says otherwise, by our optimiser, in which a learned potential only chooses the next point. Each energy is then a single point with a search for lower electronic states, magnetic ones included. The values in HSE06-D3(BJ), rev-vdW-DF2 and RPBE are such single points on r²SCAN+rVV10's structures, and not those methods' own minima or saddles. RPBE has no dispersion term, so can put a state that dispersion binds, as it does a large adsorbed molecule, far too high. The values on a finer k-mesh are single points on the same structures. VASP 6.6.1 repeated r²SCAN+rVV10's single points, with its own PAW datasets and a cutoff of 600 eV.", "search": "Paths were searched with the potential PET-MAD (PET-MAD-S 1.6, learned from r²SCAN without spin), with D3(BJ) added. From 2 choices of reacting atoms it relaxed 102 poses with the bonds half made, tried to climb from 17 of them to saddles, and drove the bonds from 10 other starts, and found 11 paths, repeats included. The choices were of these sorts: GeH₃ goes to the Si atom and GeH₃ to the Ge atom; GeH₃ goes to the Ge atom and GeH₃ to the Si atom. 2 of the lowest paths were then tried in DFT. The record gives one that runs downhill from the gas if there is one, and otherwise the lowest, preferring those without side reactions. Each saddle has a negative curvature in DFT, and was followed down on both sides. A lower path, or another reaction altogether, may exist. Any barrier between the gas and the path's start wasn't searched for in DFT.", "clusters": "A value “on a cluster” is the slab's in HSE06-D3(BJ), plus the named method's less HSE06-D3(BJ)'s on H18Ge3Si5, which is cut from each structure around the reacting atoms, with H on its 10 cut bonds. A gas is its own cluster. Those runs are our DFT code's, all-electron and scalar-relativistic, with the functionals in x2c-TZVPPall with added diffuse functions, and with no counterpoise correction. CCSD(T) is on restricted Hartree–Fock orbitals, with a frozen core and frozen natural orbitals, in x2c-TZVPPall, and MP2 adds the step to x2c-QZVPPall with diffuse functions, without extrapolating. Whatever the cluster leaves out, such as most of a molecule's binding by dispersion, stays the hybrid's. As a test of the cut, the change from r²SCAN+rVV10 to HSE06-D3(BJ) in the barrier differs by 0.01 eV between cluster and slab, or 2% of that value.", "zero_point_terms": "They are harmonic, from the vibrations of 16 atoms at and around the reacting bonds, with all the others held. Each is for r²SCAN+rVV10's own states, and needn't suit a method whose value is between others.", "warnings": "The optimiser's points go through the program's interface for dynamics, which can warn of a trajectory's energy whenever the search jumps to an unrelated structure. A real change of electronic state at a given structure shows against its single point, and is then listed as a doubt."}, "known_errors": ["This sort of step missed our check against measurements. Against 3 measured activation energies of hydrides' and HCl's sticking on Si(001) and Ge(001), with zero-point terms added and the lowest of our mechanisms for each, r²SCAN+rVV10 was off by 0.33 eV on average (98% of their mean size), and too low in each. On the same structures the error was 0.26 eV (77%) in HSE06-D3(BJ), 0.21 eV (62%) in rev-vdW-DF2, 0.19 eV (57%) in RPBE. An apparent activation energy of sticking is only a rough measure of the saddle's energy from the gas.", "In 94 random steps of this kind, a second search with two to four times the tries found a path more than 0.1 eV lower, or one with no barrier, in 6, where barriers averaged 1.0 eV. Six slower ones hadn't ended, and neither search can find a mechanism that wasn't among its routes.", "On our structures, mostly of non-metals, VASP's single points repeated 133 of r²SCAN+rVV10's barriers to 0.008 eV on average (1% of their mean size), and 159 reaction energies to 0.012 eV (1%). A finer k-mesh moved such values by under 0.01 eV on average (under 1%), and by 0.17 eV at most.", "Energies are electronic ones, extrapolated to no smearing, with no zero-point, thermal or entropy terms and no spin–orbit coupling. They hold for this slab and coverage, and the slab's size wasn't varied for this case."], "doubts": ["Some of these results are doubtful; see the notes after them."], "reacting_bonds": {"site_and_mechanism": "GeH₃ goes to the Si atom and GeH₃ to the Ge atom", "bonds_to_form": ["Ge83–Si5", "Ge84–Ge2"], "bonds_to_break": ["Ge83–Ge84"]}, "outcome": "One saddle was found on the path.", "values": [{"quantity": "barrier", "definition": "The energy of the saddle less that of the path's start.", "eV": {"r²SCAN+rVV10": 0.54, "CCSD(T) on a cluster": 0.7, "HSE06-D3(BJ)": 0.55, "rev-vdW-DF2": 0.51, "RPBE": 0.57, "ωB97M-V on a cluster": 0.74, "r²SCAN+rVV10 on a finer k-mesh": 0.54, "r²SCAN+rVV10 in VASP": 0.52}, "agreement": "The slab's 3 methods with dispersion span 0.04 eV, or 7% of r²SCAN+rVV10's value.", "zero_point_term_to_add_eV": {"r²SCAN+rVV10": -0.06}}, {"quantity": "saddle's energy from the gas", "definition": "The energy of the saddle less that of the reactants apart. It's negative where the saddle lies below the gas's level.", "eV": {"r²SCAN+rVV10": 0.01, "CCSD(T) on a cluster": 0.18, "HSE06-D3(BJ)": -0.12, "rev-vdW-DF2": 0.04, "RPBE": 0.75, "ωB97M-V on a cluster": 0.15, "r²SCAN+rVV10 on a finer k-mesh": 0.01, "r²SCAN+rVV10 in VASP": -0.03}, "agreement": "The slab's 3 methods with dispersion disagree on the sign, and span 0.16 eV.", "zero_point_term_to_add_eV": {"r²SCAN+rVV10": -0.04}}, {"quantity": "reverse barrier, with further reactions", "definition": "The energy of the saddle less that of the path's end. It isn't that of the equation as written, since other bonds have changed too (in the path's end, Si5–H89 formed).", "eV": {"r²SCAN+rVV10": 0.89, "CCSD(T) on a cluster": 1.17, "HSE06-D3(BJ)": 0.98, "rev-vdW-DF2": 0.79, "RPBE": 0.65, "ωB97M-V on a cluster": 1.18, "r²SCAN+rVV10 on a finer k-mesh": 0.89, "r²SCAN+rVV10 in VASP": 0.89}, "agreement": "The slab's 3 methods with dispersion span 0.19 eV, or 21% of r²SCAN+rVV10's value.", "zero_point_term_to_add_eV": {"r²SCAN+rVV10": -0.04}}, {"quantity": "largest rise", "definition": "Each method's own largest rise from one state to a later one, between the reactants and the products, among the states that it calculated. In r²SCAN+rVV10 it's from the path's start to the saddle.", "eV": {"r²SCAN+rVV10": 0.54, "CCSD(T) on a cluster": 0.7, "HSE06-D3(BJ)": 0.55, "rev-vdW-DF2": 0.51, "RPBE": 0.75, "ωB97M-V on a cluster": 0.74, "r²SCAN+rVV10 on a finer k-mesh": 0.54, "r²SCAN+rVV10 in VASP": 0.52}, "agreement": "The slab's 3 methods with dispersion span 0.04 eV, or 7% of r²SCAN+rVV10's value.", "zero_point_term_to_add_eV": {"r²SCAN+rVV10": -0.06}}, {"quantity": "adsorption energy", "definition": "The energy of the path's start less that of the reactants apart. It's negative where the gas binds, before it reacts. Only places near the reacting sites were searched.", "eV": {"r²SCAN+rVV10": -0.53, "CCSD(T) on a cluster": -0.53, "HSE06-D3(BJ)": -0.67, "rev-vdW-DF2": -0.48, "RPBE": 0.18, "ωB97M-V on a cluster": -0.59, "r²SCAN+rVV10 on a finer k-mesh": -0.53, "r²SCAN+rVV10 in VASP": -0.55}, "agreement": "The slab's 3 methods with dispersion agree on the sign, and span 0.19 eV, or 36% of r²SCAN+rVV10's value. RPBE, without dispersion, has the opposite sign to r²SCAN+rVV10.", "zero_point_term_to_add_eV": {"r²SCAN+rVV10": 0.01}}, {"quantity": "reaction energy, with further reactions", "definition": "The energy of the path's end less that of the reactants apart. It's negative where the step releases energy. The product is the minimum in which this path ends, and may not be the lowest. It isn't that of the equation as written, since other bonds have changed too (in the path's end, Si5–H89 formed).", "eV": {"r²SCAN+rVV10": -0.88, "CCSD(T) on a cluster": -0.99, "HSE06-D3(BJ)": -1.1, "rev-vdW-DF2": -0.76, "RPBE": 0.11, "ωB97M-V on a cluster": -1.04, "r²SCAN+rVV10 on a finer k-mesh": -0.88, "r²SCAN+rVV10 in VASP": -0.92}, "agreement": "The slab's 3 methods with dispersion agree on the sign, and span 0.34 eV, or 39% of r²SCAN+rVV10's value. RPBE, without dispersion, has the opposite sign to r²SCAN+rVV10.", "zero_point_term_to_add_eV": {"r²SCAN+rVV10": 0.0}}, {"quantity": "reaction energy to the lowest product found", "definition": "The same equation's energy, to the lowest product of a separate search over sites and conformers, which a learned potential proposed and DFT relaxed. No path to that product was calculated. This case's series take this value. Its route or site, before it relaxed: GeH₃ goes to the Si atom and GeH₃ to the Ge atom. In it Ge2 is bonded to Si4, Si5, Si14 and Ge84; Si5 is bonded to Si3, Si17, Ge2 and Ge83; Ge83 is bonded to H88, H90, H89 and Si5; Ge84 is bonded to H87, H86, H85 and Ge2.", "eV": {"r²SCAN+rVV10": -2.27, "HSE06-D3(BJ)": -2.5, "rev-vdW-DF2": -1.98, "RPBE": -1.11, "r²SCAN+rVV10 on a finer k-mesh": -2.27, "r²SCAN+rVV10 in VASP": -2.31}, "agreement": "The slab's 3 methods with dispersion agree on the sign, and span 0.52 eV, or 23% of r²SCAN+rVV10's value. RPBE, without dispersion, has the same sign as r²SCAN+rVV10."}], "rate_constants": {"about": "log₁₀ of rates in s⁻¹ over one saddle at one site, by harmonic transition-state theory. Each takes its method's energies, and r²SCAN+rVV10's quantum vibrations of the atoms that the zero-point terms cover, with those under 50 cm⁻¹ raised to that. The spread is that of the methods with dispersion. It isn't the whole error, since tunnelling, other paths, anharmonic motion and the other atoms' entropy are left out. None is given where a barrier is too low for the theory, or from a molecule that the method binds by under 3kT. They haven't been checked against measurements, and aren't rates of growth or etching.", "tables": [{"of": "From the gas over the saddle. It's for a free site and an ideal gas at 1 Torr, and holds while adsorbed molecules mostly desorb again. None is given where they would mostly fill the site.", "rates": [{"celsius": 400, "log10_per_second": {"r²SCAN+rVV10": 1.1, "CCSD(T) on a cluster": -0.1, "HSE06-D3(BJ)": 2.1, "rev-vdW-DF2": 1.0, "RPBE": -4.4, "ωB97M-V on a cluster": 0.1}, "spread_in_decades": 2.2}, {"celsius": 600, "log10_per_second": {"r²SCAN+rVV10": 1.3, "CCSD(T) on a cluster": 0.3, "HSE06-D3(BJ)": 2.0, "rev-vdW-DF2": 1.1, "RPBE": -3.0, "ωB97M-V on a cluster": 0.5}, "spread_in_decades": 1.7}, {"celsius": 800, "log10_per_second": {"r²SCAN+rVV10": 1.4, "CCSD(T) on a cluster": 0.6, "HSE06-D3(BJ)": 2.0, "rev-vdW-DF2": 1.3, "RPBE": -2.1, "ωB97M-V on a cluster": 0.8}, "spread_in_decades": 1.4}, {"celsius": 1000, "log10_per_second": {"r²SCAN+rVV10": 1.5, "CCSD(T) on a cluster": 0.9, "HSE06-D3(BJ)": 2.0, "rev-vdW-DF2": 1.4, "RPBE": -1.4, "ωB97M-V on a cluster": 1.0}, "spread_in_decades": 1.1}]}, {"of": "From the path's start over the saddle. The molecule can desorb instead, so this doesn't rank gases by how readily they react.", "rates": [{"celsius": 400, "log10_per_second": {"r²SCAN+rVV10": 8.8, "CCSD(T) on a cluster": 7.6, "HSE06-D3(BJ)": 8.7, "rev-vdW-DF2": 9.0, "RPBE": null, "ωB97M-V on a cluster": 7.4}, "spread_in_decades": 1.6}, {"celsius": 600, "log10_per_second": {"r²SCAN+rVV10": 9.7, "CCSD(T) on a cluster": 8.7, "HSE06-D3(BJ)": 9.6, "rev-vdW-DF2": 9.8, "RPBE": null, "ωB97M-V on a cluster": 8.5}, "spread_in_decades": 1.3}, {"celsius": 800, "log10_per_second": {"r²SCAN+rVV10": 10.2, "CCSD(T) on a cluster": 9.5, "HSE06-D3(BJ)": 10.2, "rev-vdW-DF2": 10.3, "RPBE": null, "ωB97M-V on a cluster": 9.3}, "spread_in_decades": 1.0}, {"celsius": 1000, "log10_per_second": {"r²SCAN+rVV10": 10.6, "CCSD(T) on a cluster": 9.9, "HSE06-D3(BJ)": 10.5, "rev-vdW-DF2": 10.7, "RPBE": null, "ωB97M-V on a cluster": 9.8}, "spread_in_decades": 0.9}]}]}, "notes": ["HSE06-D3(BJ)'s values, and those on a cluster that build on them, are less sure, since the program warned of the path's start (dispersion reference change)."], "states": {"about": "All of these are r²SCAN+rVV10's, unless a key names another method. An atom's number is its place in the cell, and a bonded neighbour is any atom within about 1.3 times the sum of the covalent radii, which at a saddle can be a mere contact. Energies count from the surface before the step, with any arriving gas far away. An imaginary wavenumber is from DFT's curvature along a direction that the optimiser's model gave, so its size is a lower limit. Stiff vibrations are the harmonic ones above 1300 cm⁻¹, of the atoms around the reacting bonds alone. Bader's charges are left out where their basins were doubtful, and on a slab with covalent bonds between like atoms, where their signs can mislead. Löwdin's are on another scale, and are too positive by the electrons that their orbitals miss, as their mean shows. A slab's gap and edges are those of the whole thin slab at its k-points, surface states and underside included, so they aren't the material's own. Those points omit Γ, so they can overstate even the slab's gap, and serve only to compare states. Where a molecule has no bound empty level, its LUMO is a state of its box. The dipole is the whole cell's, and is positive where its positive end is on top.", "in_order": [{"state": "the surface before the step", "is": "a minimum", "stiff_vibrations_per_cm": [2132, 2157], "bonded_neighbours_Å": {"Ge2": "Si5 2.35, Si4 2.44, Si14 2.51", "Si5": "Si17 2.33, Si3 2.33, Ge2 2.35"}, "loewdin_charges_e": {"Ge2": -0.17, "Si5": 0.23, "mean of all atoms": 0.04}, "gap_eV": {"r²SCAN+rVV10": 1.13, "HSE06-D3(BJ)": 1.54}, "band_edges_from_the_vacuum_eV": {"r²SCAN+rVV10": {"highest_filled": -5.25, "lowest_empty": -4.12}, "HSE06-D3(BJ)": {"highest_filled": -5.45, "lowest_empty": -3.91}}, "dipole_e_Å": -0.06}, {"state": "the arriving gas", "is": "a molecule of Ge₂H₆", "lengths_Å": {"Ge83–Ge84": 2.4}, "stiff_vibrations_per_cm": [2136, 2141, 2145, 2146, 2155, 2156], "bonded_neighbours_Å": {"Ge83": "H90 1.52, H89 1.52, H88 1.52, Ge84 2.40", "Ge84": "H86 1.52, H87 1.52, H85 1.52, Ge83 2.40"}, "loewdin_charges_e": {"Ge83": 0.28, "Ge84": 0.28, "mean of all atoms": 0.04}, "homo_lumo_gap_eV": {"r²SCAN+rVV10": 6.99, "HSE06-D3(BJ)": 7.16}}, {"state": "the path's start", "is": "a minimum", "energy_eV": -0.53, "lengths_Å": {"Ge83–Si5": 3.19, "Ge84–Ge2": 3.74, "Ge83–Ge84": 2.4}, "stiff_vibrations_per_cm": [1718, 2111, 2116, 2131, 2137, 2160, 2173, 2191], "bonded_neighbours_Å": {"Ge2": "Si5 2.38, Si4 2.43, Si14 2.45", "Si5": "H89 1.80, Si17 2.35, Si3 2.35, Ge2 2.38", "Ge83": "H88 1.52, H90 1.53, H89 1.61, Ge84 2.40", "Ge84": "H85 1.52, H87 1.52, H86 1.53, Ge83 2.40"}, "loewdin_charges_e": {"Ge2": -0.26, "Si5": 0.24, "Ge83": 0.37, "Ge84": 0.29, "mean of all atoms": 0.04}, "gap_eV": {"r²SCAN+rVV10": 1.43, "HSE06-D3(BJ)": 1.86}, "dipole_e_Å": 0.37, "other_bonds_since_the_reactants": "Si5–H89 formed"}, {"state": "the saddle", "is": "a saddle", "energy_eV": 0.01, "lengths_Å": {"Ge83–Si5": 2.61, "Ge84–Ge2": 2.74, "Ge83–Ge84": 2.57}, "angles_deg": {"Ge84–Ge83–Si5": 96, "Ge83–Ge84–Ge2": 77}, "imaginary_wavenumber_per_cm": 112, "stiff_vibrations_per_cm": [1600, 1843, 2027, 2059, 2075, 2126, 2140, 2146], "bonded_neighbours_Å": {"Ge2": "Si4 2.40, Si5 2.42, Si14 2.43, Ge84 2.74", "Si5": "H89 1.60, Si3 2.34, Si17 2.36, Ge2 2.42, Ge83 2.61", "Ge83": "H90 1.54, H88 1.54, H89 1.90, Ge84 2.57, Si5 2.61", "Ge84": "H85 1.52, H87 1.53, H86 1.58, Ge83 2.57, Ge2 2.74"}, "loewdin_charges_e": {"Ge2": -0.15, "Si5": 0.17, "Ge83": 0.26, "Ge84": 0.29, "mean of all atoms": 0.04}, "gap_eV": {"r²SCAN+rVV10": 1.79, "HSE06-D3(BJ)": 2.19}, "dipole_e_Å": 0.03, "other_bonds_since_the_reactants": "Si5–H89 formed, and Ge83–H89 parted"}, {"state": "the path's end", "is": "a minimum", "energy_eV": -0.88, "lengths_Å": {"Ge83–Si5": 2.6, "Ge84–Ge2": 2.44, "Ge83–Ge84": 3.62}, "stiff_vibrations_per_cm": [1499, 1939, 1966, 2125, 2152, 2155, 2161, 2168], "bonded_neighbours_Å": {"Ge2": "Si4 2.38, Si5 2.38, Si14 2.41, Ge84 2.44", "Si5": "H89 1.61, Si3 2.34, Si17 2.37, Ge2 2.38, Ge83 2.60", "Ge83": "H88 1.57, H90 1.57, H89 1.81, Si5 2.60", "Ge84": "H85 1.52, H87 1.52, H86 1.53, Ge2 2.44"}, "loewdin_charges_e": {"Ge2": -0.07, "Si5": 0.21, "Ge83": 0.04, "Ge84": 0.28, "mean of all atoms": 0.04}, "gap_eV": {"r²SCAN+rVV10": 2.0, "HSE06-D3(BJ)": 2.44}, "dipole_e_Å": -0.09, "other_bonds_since_the_reactants": "Si5–H89 formed"}]}, "structures": {"about": "Positions in Å of the reacting groups and the atoms that hold them, with the vacuum along +z. The slab is periodic in its plane, so two bonded atoms may be printed a cell apart. The minima and saddles are r²SCAN+rVV10's.", "the path's start": "Ge2 3.78 1.07 15.26; Si3 7.68 1.37 14.84; Si4 1.98 2.67 14.88; Si5 5.61 2.45 14.61; Si14 3.86 0.05 13.04; Si17 5.75 4.10 12.95; Ge83 6.09 3.69 17.51; Ge84 5.04 1.88 18.69; H85 5.59 0.55 18.22; H86 5.43 2.12 20.15; H87 3.53 1.95 18.55; H88 7.61 3.64 17.50; H89 5.69 3.66 15.95; H90 5.60 5.08 17.91", "the saddle": "Ge2 3.87 1.24 15.08; Si3 7.74 1.36 14.89; Si4 1.97 2.70 14.89; Si5 5.80 2.67 14.82; Si14 3.83 0.01 12.98; Si17 5.76 4.10 12.94; Ge83 5.43 3.05 17.37; Ge84 4.14 0.86 17.78; H85 5.06 -0.36 17.76; H86 4.37 1.47 19.22; H87 2.66 0.50 17.89; H88 6.78 3.22 18.10; H89 6.08 3.90 15.81; H90 4.62 4.31 17.71", "the path's end": "Ge2 3.85 1.37 15.00; Si3 7.72 1.37 14.89; Si4 1.91 2.74 14.90; Si5 5.81 2.72 14.89; Si14 3.85 -0.01 13.01; Si17 5.77 4.08 12.95; Ge83 5.98 3.28 17.43; Ge84 3.94 0.30 17.19; H85 5.39 0.02 17.58; H86 3.32 1.28 18.18; H87 3.15 -1.00 17.22; H88 7.27 4.18 17.49; H89 5.89 4.05 15.79; H90 4.94 4.42 17.67"}, "notes_on_the_results": {"doubts": ["At the path's end one of a fragment's own H atoms bridges to its site. The equation's product has no such bridge, and the way on to it wasn't calculated.", "By the path's end, Si5–H89 formed too. The equation doesn't show that, and the energies include it."]}, "run_times": ["relaxations with the learned potential PET-MAD and D3(BJ) (82 atoms): 34 s on 8 vCPUs (AMD EPYC).", "r²SCAN+rVV10 relaxation in our DFT code, with the learned potential PET-MAD choosing the steps, 8 runs (82 to 90 atoms): 39 to 121 s each on 16 vCPUs (AMD EPYC, Intel Xeon).", "r²SCAN+rVV10 single point in our DFT code, with a search for lower electronic states, 13 runs (82 to 90 atoms): 66 to 245 s each on 16 vCPUs (AMD EPYC).", "search for the step's paths with the learned potential PET-MAD and D3(BJ) (90 atoms): 2,701 s on 16 vCPUs (AMD EPYC).", "r²SCAN+rVV10 relaxation of a molecule in our DFT code, with the learned potential PET-MAD choosing the steps (8 atoms): 21 s on 8 vCPUs (AMD EPYC).", "r²SCAN+rVV10 single point of a molecule in our DFT code, with a search for lower electronic states, 2 runs (8 atoms): 20 to 29 s each on 8 vCPUs (AMD EPYC).", "r²SCAN+rVV10 search for saddles and their ends in our DFT code, with the learned potential PET-MAD choosing the steps (90 atoms): 491 s on 16 vCPUs (AMD EPYC).", "rev-vdW-DF2 single point of a molecule in our DFT code, with a search for lower electronic states (8 atoms): 14 s on 8 vCPUs (AMD EPYC).", "RPBE single point of a molecule in our DFT code, with a search for lower electronic states (8 atoms): 6 s on 8 vCPUs (AMD EPYC).", "HSE06-D3(BJ) single point of a molecule in our DFT code, with a search for lower electronic states (8 atoms): 18 s on 8 vCPUs (AMD EPYC).", "rev-vdW-DF2 single point in our DFT code, with a search for lower electronic states, 2 runs (82 to 90 atoms): 68 to 81 s each on 16 vCPUs (AMD EPYC).", "RPBE single point in our DFT code, with a search for lower electronic states, 2 runs (82 to 90 atoms): 32 to 46 s each on 16 vCPUs (AMD EPYC).", "HSE06-D3(BJ) single point in our DFT code, with a search for lower electronic states, 2 runs (82 to 90 atoms): 14 to 20 s each on one H200.", "rev-vdW-DF2 single points on 3 structures in our DFT code, with a search for lower electronic states (90 atoms): 180 s on 16 vCPUs (Intel Xeon).", "RPBE single points on 3 structures in our DFT code, with a search for lower electronic states (90 atoms): 123 s on 16 vCPUs (AMD EPYC).", "HSE06-D3(BJ) single points on 3 structures in our DFT code, with a search for lower electronic states (90 atoms): 43 s on one H200.", "r²SCAN+rVV10 single points on 3 structures in our DFT code, with a search for lower electronic states (90 atoms): 649 s on 16 vCPUs (AMD EPYC).", "r²SCAN+rVV10 force constants by finite differences in our DFT code, 4 runs (82 to 90 atoms): 391 to 1,068 s each on 16 vCPUs (AMD EPYC).", "r²SCAN+rVV10 force constants by finite differences in our DFT code (8 atoms): 106 s on 8 vCPUs (AMD EPYC).", "search for the lowest product with the learned potential PET-MAD and D3(BJ) (90 atoms): 449 s on 16 vCPUs (AMD EPYC).", "ωB97M-V single point in our DFT code, with a search for lower electronic states (90 atoms): 36 s on one H200.", "single points of a molecule or a capped cluster in HSE06-D3(BJ), ωB97M-V, r²SCAN+rVV10, in a triple-zeta basis, in our DFT code, 5 runs (8 to 26 atoms): 7 to 62 s each on 8 vCPUs (AMD EPYC, Intel Xeon).", "CCSD(T) of a molecule or a capped cluster in a triple-zeta basis, with MP2 in a quadruple-zeta one, in our DFT code (18 atoms): 55 s on 16 vCPUs (AMD EPYC).", "CCSD(T) of a molecule or a capped cluster in a triple-zeta basis, with MP2 in a quadruple-zeta one, in our DFT code (8 atoms): 20 s on 8 vCPUs (AMD EPYC).", "CCSD(T) of a molecule or a capped cluster in a triple-zeta basis, with MP2 in a quadruple-zeta one, in our DFT code, 3 runs (26 atoms): 163 to 232 s each on 32 vCPUs (AMD EPYC, Intel Xeon)."]}